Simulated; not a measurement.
{"formula": "Ti8Bi", "space_group": "I4/mmm", "property": "relaxed structure and formation energy", "method": {"name": "r²SCAN", "program": "our DFT code", "known_error": "On alloys and other crystals with few anions or none in our tests, it missed measured formation enthalpies by 0.05 eV per atom and volumes by 1.5% on average. Its competing phases and elements may have used any of our builds. Put on one zero, their energies agreed within 0.13 meV per atom in nine of ten, but about one magnetic run in fifty ended in another state."}, "notes": ["A learned potential took the relaxation's first steps, and DFT finished it. No distortion of lower symmetry was looked for, except any that an order of spins or orbitals brings, so the crystal may be unstable against one.", "The values with spin–orbit coupling rest on a further run, with no atom moved. All the others leave it out. In our tests on six compounds, our DFT code and VASP differed by 0.01 eV per atom on average in the coupling's effect on the formation energy.", "The hull is built from a list of measured and predicted phases of these elements, in the same method. Most of those were relaxed by a learned potential and then loosely by DFT, which in a few left the potential's cell as it was.", "In our tests the cohesive energies of 22 transition metals missed by 0.4 eV per atom on average, and a compound carries its elements' errors in proportion.", "Without spin–orbit coupling, which lowers free atoms of Tl, Pb, Bi and Po, the cohesive energy is too high.", "The states at the Fermi level are averaged over about 0.1 eV.", "A label such as Ti1 counts that element's sites, in the structure's order.", "The formation energy is relative to ω-Ti (lower in r²SCAN than its usual form) and rhombohedral Bi.", "Our list of phases has no other structure of this formula, so none was compared."], "values": {"formation_energy_eV_per_atom": -0.055, "energy_above_hull_meV_per_atom": 28, "cohesive_energy_eV_per_atom": 4.47, "band_gap_eV": 0.0, "states_at_fermi_level_per_eV_per_atom": 1.02, "unenhanced_sommerfeld_coefficient_mJ_per_K2_per_mol_of_atoms": 2.4, "density_g_per_cm3": 6.05, "volume_Å3_per_atom": 18.04, "magnetic_order": "none", "formation_energy_with_spin_orbit_eV_per_atom": -0.043, "band_gap_with_spin_orbit_eV": 0.0, "states_at_fermi_level_with_spin_orbit_per_eV_per_atom": 1.02, "dimensions_of_bonding": 3, "is_polar": false, "nearest_neighbours_Å": {"Ti–Ti": 2.73, "Ti–Bi": 2.98}, "neighbours": {"Ti1": "10 Ti at 2.73 to 3.23 Å and 2 Bi at 2.98 Å [cuboctahedron]", "Ti2": "11 Ti at 2.81 to 3.00 Å and 1 Bi at 3.15 Å [cuboctahedron]", "Bi": "12 Ti (8 at 2.98 and 4 at 3.15 Å) [cuboctahedron]"}, "shortest_distances_of_other_pairs_Å": {"Bi–Bi": 3.83}, "lowest_mixture_of_other_formulas": [{"formula": "Ti", "share_of_atoms": 0.556}, {"formula": "Ti3Bi", "space_group": "C2/m", "share_of_atoms": 0.444, "formation_energy_eV_per_atom": -0.189, "structure_is_from": "our own calculations"}], "energy_above_that_mixture_meV_per_atom": 28}, "structure": {"cell": {"a": 9.209, "c": 3.829}, "sites": [["Ti", "8h", 0.3248, 0.3248, 0], ["Ti", "8i", 0.342, 0, 0], ["Bi", "2a", 0, 0, 0]], "relaxed_in": "r²SCAN", "before_relaxation": {"source": "a calculated one from the Alexandria database", "space_group": "I4/mmm", "cell": {"a": 9.194, "c": 3.862}, "sites": [["Ti", "8h", 0.3245, 0.3245, 0], ["Ti", "8i", 0.3416, 0, 0], ["Bi", "2a", 0, 0, 0]]}}, "notes_on_the_results": {"notes": ["The relaxed crystal is itself among the listed phases, one from Alexandria.", "No lower state came from starting with parallel or opposed spins."]}, "run_times": {"relaxation_and_ground_state": ["The learned potential PET-MAD, first guess at the structure, which DFT may not use (9 atoms): 14 s on 4 vCPUs (AMD EPYC).", "Our DFT code, r²SCAN single point, 10 runs (9 atoms): from 10 s (81 k-points, spin-polarised) to 76 s (320 k-points, spin-polarised, light settings) on 4 vCPUs (AMD EPYC), summing to 4.1 min.", "Our DFT code, r²SCAN single point, 8 runs (spin-polarised, light settings): from 11 s (9 atoms, 320 k-points) to 58 s (18 atoms, 180 k-points) on 16 vCPUs (AMD EPYC), summing to 3.2 min.", "Our DFT code, r²SCAN relaxation (9 atoms, 320 k-points, 6 steps): 9 s on 16 vCPUs (AMD EPYC).", "Our DFT code, r²SCAN single point with band energies (9 atoms, 320 k-points, bands at 145 k-points): 10 s on 16 vCPUs (AMD EPYC).", "Our DFT code, r²SCAN single point with density of states (9 atoms, 192 k-points, 1,536-point k-mesh for the density of states): 17 s on 4 vCPUs (AMD EPYC).", "Our DFT code, r²SCAN+SOC single point with density of states (9 atoms, 192 k-points, 1,536-point k-mesh for the density of states): 26 s on 16 vCPUs (AMD EPYC).", "Together these used 82 vCPU-minutes."]}}